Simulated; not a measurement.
{"formula": "CaLa2F8", "space_group": "C2/m", "property": "band gap under pressure", "method": {"name": "r²SCAN, from cells of slightly less and more volume with the shape and atoms relaxed, at 0 K", "program": "dft", "known_error": "In our tests of r²SCAN on nine mostly stiff crystals without moments, the gap's dE/d ln V was on average 1.0 eV from the measured one and its dE/dP 7 meV per GPa, though a soft crystal's error per GPa can be many times that."}, "notes": ["The remaining notes are on the crystal's structure and ground state.", "The gap of a halide in r²SCAN is typically 25 to 35% too narrow, by our tests."], "values": {"gap_slope_with_pressure_meV_per_GPa": 42.2, "gap_slope_with_log_volume_eV": -3.39, "least_direct_gap_slope_with_log_volume_eV": -2.83, "hydrostatic_bulk_modulus_GPa": 80.3}, "structure": {"cell": {"a": 14.123, "b": 4.007, "c": 5.624, "beta": 111.75}, "sites": [["Ca", "2a", 0, 0, 0], ["La", "4i", 0.3327, 0, 0.3287], ["F", "4i", 0.0959, 0, 0.4321], ["F", "4i", 0.1662, 0, 0.9574], ["F", "4i", 0.2879, 0, 0.6953], ["F", "4i", 0.4791, 0, 0.2151]], "relaxed_in": "r²SCAN", "starting_structure": "a calculated one from the Alexandria database"}, "ground_state": {"method": "r²SCAN", "program": "dft", "energy_above_hull_meV_per_atom": 32, "band_gap_eV": 7.04, "magnetic_order": "none"}, "notes_on_the_results": {"notes": ["With 2% less and more volume (steps of 0.02 in ln V), and the shape and atoms relaxed, the pressure changes by +1.75 and −1.46 GPa, which is a bulk modulus of 80.3 GPa. Each 1% of volume changes a by 0.58%, b by −0.01% and c by 0.34%, and the angles too.", "The r²SCAN gap changes by +69 meV when squeezed and by −66 meV when stretched, so dE/d ln V is −3.39 eV and dE/dP is 42.2 meV per GPa.", "The least direct gap changes by +58 meV when squeezed and by −56 meV when stretched, so its dE/d ln V is −2.83 eV and its dE/dP is 35.3 meV per GPa."]}, "run_times": {"this_property": ["r²SCAN relaxation in a fixed cell, 9 runs (11 atoms, 243 k-points): from 6 s to 15 s (both of those: 4 steps) on 16 vCPUs (AMD EPYC), summing to 1.8 min.", "r²SCAN single point with band energies, 3 runs (11 atoms, 64 k-points): from 12 s (bands at 64 k-points) to 17 s (bands at 76 k-points) on 4 vCPUs (AMD EPYC), summing to 43 s.", "Together these used 31 vCPU-minutes."]}}